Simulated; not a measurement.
{"formula": "AgHfGe2O7", "space_group": "C2", "property": "magnetic ordering temperature, exchange couplings and magnons", "method": {"name": "r²SCAN fit to collinear orders' energies, with a classical Monte Carlo", "program": "The DFT code and UppASD 6.0.2", "known_error": "Our tests had too few crystals with such spins to give its error."}, "notes": ["The couplings are from the energies of collinear orders, with the relaxed crystal held. 10 runs were made, in cells of up to 22 atoms. The k-meshes have 60 to 75 points.", "The magnons are from linear spin-wave theory without anisotropy.", "The Curie–Weiss temperature is much rougher than an ordering temperature, and can have the wrong sign where couplings compete.", "A coupling's neighbours are the number of such pairs that an atom of its first site has, on average.", "With the same couplings, quantum spins S would have mean-field and Curie–Weiss temperatures (S + 1)/S times as large as these classical ones.", "The values leave out spin–orbit coupling.", "The remaining notes are on the crystal's structure and ground state.", "r²SCAN can choose the wrong magnetic order, or give one to a crystal that really has none."], "caution": "Some of these results are doubtful; see the notes after them.", "values": {"neel_temperature_K": 15, "mean_field_temperature_K": 23, "curie_weiss_temperature_K": -27, "model_keeps_the_order": true, "magnon_bandwidth_meV": 13, "fastest_magnon_speed_km_per_s": 8.7, "slowest_magnon_speed_km_per_s": 0.48, "mean_spins_with_what_they_induce_μB": {"Ag": 1.0}, "chief_couplings": [{"pair": "Ag–Ag", "distance_Å": 4.95, "neighbours": 2, "spins": "parallel", "J_meV": -0.13}, {"pair": "Ag–Ag", "distance_Å": 5.57, "neighbours": 4, "spins": "opposed", "J_meV": -0.5}, {"pair": "Ag–Ag", "distance_Å": 6.88, "neighbours": 4, "spins": "opposed", "J_meV": -1.11}, {"pair": "Ag–Ag", "distance_Å": 6.94, "neighbours": 2, "spins": "parallel", "J_meV": -0.22}, {"pair": "Ag–Ag", "distance_Å": 7.5, "neighbours": 2, "spins": "parallel", "J_meV": 0.04}]}, "structure": {"cell": {"a": 6.938, "b": 8.704, "c": 4.951, "beta": 103.75}, "sites": [["Ag", "2a", 0, 0, 0], ["Hf", "2a", 0, 0.6175, 0], ["Ge", "4c", 0.2094, 0.2885, 0.4142], ["O", "2b", 0, 0.2089, 0.5], ["O", "4c", 0.107, 0.8026, 0.2749], ["O", "4c", 0.164, 0.4654, 0.2548], ["O", "4c", 0.2449, 0.6479, 0.8193]], "relaxed_in": "r²SCAN", "starting_structure": "a calculated one from the Open Quantum Materials Database"}, "ground_state": {"method": "r²SCAN", "program": "dft", "energy_above_hull_meV_per_atom": 65, "magnetic_order": "antiferromagnetic"}, "notes_on_the_results": {"notes": ["They are fitted to E = −Σ J e·e over pairs of unit vectors, so a positive J favours parallel spins. There are 5 couplings, out to 7.5 Å, which take in those of longer bonds. They have as many terms as there are energies, so nothing tests the fit. Divalent silver is like divalent copper, for which KCuF₃ came out over four times too warm, and it has hardly been tested here.", "All of one atom's couplings add up to: Ag +5.82 meV. In such a sum each counts as positive where it favours this order. In the model, parallel spins lie 6.4 meV per spin above this order, with the structure held.", "In the model this order is stable against every small turn, so no spiral, canting or other order lies lower.", "In one direction its order has next to no stiffness, since its layers or chains are hardly coupled or since couplings cancel, and a lone layer or chain of such spins never quite orders. So the Monte Carlo's figure is only an estimate: the temperature at which the order spreads across the finite sample that was simulated, or across one of its layers. Whether and where the real crystal orders would depend on its anisotropy and on quantum fluctuations, which are left out.", "The remaining notes are on the crystal's structure and ground state.", "Without a U, the gap in r²SCAN of a compound with moments on an open d shell can be several times too narrow."]}, "run_times": {"this_property": ["r²SCAN single point, 10 runs (22 atoms, spin-polarised): from 17 s (75 k-points) to 31 s (72 k-points) on 16 vCPUs (AMD EPYC), summing to 4.0 min.", "UppASD, classical Heisenberg Monte Carlo temperature scan with the model's ground state and spin waves (2 spins and 14 couplings per cell, supercells of some thousands of spins): 20 s on 16 vCPUs (AMD EPYC).", "Together these used 69 vCPU-minutes."]}}